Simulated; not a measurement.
{"formula": "Pr2NiO4", "space_group": "P4_2/ncm", "property": "magnetic ordering temperature, exchange couplings and magnons", "method": {"name": "r²SCAN linear response, with a classical Monte Carlo", "program": "Our DFT code and UppASD 6.0.2", "known_error": "On insulators it came within a fifth of the measured ordering temperature for 10 of 16 in our first test, but within a quarter for only 3 of 11 in a second, where it gave 0.5 to 5 times the measured one."}, "notes": ["These values belong to the calculated collinear order, which may well not be the real one, and another order would have others.", "The spins are turned slightly, with all the electrons free to relax, and the energy is mapped on E = −Σ J e·e over pairs of unit vectors, so a positive J favours parallel spins.", "The response is on a k-mesh of 64 points, with 292 empty bands and a smearing of 0.05 eV.", "The response leaves out the U with which the crystal was relaxed.", "The Curie–Weiss temperature is much rougher than an ordering temperature, and can have the wrong sign where couplings compete.", "A coupling's neighbours are the number of such pairs that an atom of its first site has, on average.", "With the same couplings, quantum spins S would have mean-field and Curie–Weiss temperatures (S + 1)/S times as large as these classical ones.", "For Cr, Mn, Fe and Ni, r²SCAN's couplings are about 1.1 to 1.7 times too strong (judging by Alaei et al., arXiv:2504.15764). Classical spins order too low, which partly hides that in the temperature.", "The remaining notes are on the crystal's structure and ground state.", "Pr is calculated as trivalent, with its 4f electrons held in the core, so their moment and levels are left out. Its PAW file is pslibrary's, regenerated with an added f projector that was set by agreement with VASP.", "Pr's filled 4f level can really lie above the anions' bands, and narrow the gap greatly.", "In our tests on oxides of divalent Mn or Ni, the gap in r²SCAN with a U was mostly too narrow, by up to 1.8 eV.", "r²SCAN+U can choose the wrong magnetic order, or give one to a crystal that really has none."], "caution": "Some of these results are doubtful; see the notes after them.", "values": {"neel_temperature_without_4f_moments_K": 243, "mean_field_temperature_without_4f_moments_K": 536, "curie_weiss_temperature_without_4f_moments_K": -493, "model_keeps_the_order": true, "magnon_bandwidth_meV": 157, "fastest_magnon_speed_km_per_s": 66, "mean_spins_with_what_they_induce_μB": {"Ni": 1.83}, "chief_couplings": [{"pair": "Ni–Ni", "distance_Å": 3.9, "neighbours": 4, "spins": "opposed", "J_meV": -33.2}, {"pair": "Ni–Ni", "distance_Å": 5.52, "neighbours": 4, "spins": "parallel", "J_meV": 0.14}, {"pair": "Ni–Ni", "distance_Å": 6.75, "neighbours": 8, "spins": "half opposed", "J_meV": 0.04}, {"pair": "Ni–Ni", "distance_Å": 7.8, "neighbours": 4, "spins": "parallel", "J_meV": 1.3}]}, "structure": {"origin_choice": 2, "cell": {"a": 5.518, "c": 12.312}, "sites": [["Pr", "8i", 0.0125, 0.0125, 0.1361], ["Ni", "4c", 0, 0, 0.5], ["O", "4a", 0.75, 0.25, 0], ["O", "4e", 0.25, 0.25, 0.4781], ["O", "8i", 0.0426, 0.0426, 0.6776]], "relaxed_in": "r²SCAN+U (U = 2.4 eV on Ni)", "starting_structure": "a measured one from the Crystallography Open Database"}, "ground_state": {"method": "r²SCAN+U", "program": "our DFT code", "energy_above_hull_meV_per_atom": 10, "magnetic_order_without_4f_moments": "antiferromagnetic"}, "notes_on_the_results": {"notes": ["In this calculation it is an insulator. The 4f spins of Pr are left out, since those electrons are held in the core. So these results are for the other spins alone. In the real crystal the 4f spins couple to those, which can change the order, its temperature and its magnons, most where the other spins' own couplings are weak.", "All of one atom's couplings add up to: Ni +139 meV. In such a sum each counts as positive where it favours this order. The model fades them out between 7 and 14 Å, and each sum is of the faded ones, though the chief couplings are given whole. In the model, parallel spins lie 133 meV per spin above this order, with the structure held.", "This order isn't quite stable in the model, but cooling it in UppASD finds nothing that is lower by a thousandth of its energy.", "In one direction its order has next to no stiffness, since its layers or chains are hardly coupled or since couplings cancel, and a lone layer or chain of such spins never quite orders. So the Monte Carlo's figure is only an estimate: the temperature at which the order spreads across the finite sample that was simulated, or across one of its layers. Whether and where the real crystal orders would depend on its anisotropy and on quantum fluctuations, which are left out.", "The magnons are from linear spin-wave theory without anisotropy. The lowest branch's long waves travel at up to 60 km/s. Another branch, with little or no gap, reaches 66 km/s, by the same theory in our own scripts. The second is taken as the magnons' speed."]}, "run_times": {"this_property": ["Our DFT code, r²SCAN single point (28 atoms, 75 k-points, spin-polarised, light settings): 14 s on 16 vCPUs (AMD EPYC).", "Our DFT code, r²SCAN single point with exchange couplings (28 atoms, 64 k-points, spin-polarised): 8.1 min on 16 vCPUs (AMD EPYC).", "UppASD, classical Heisenberg Monte Carlo temperature scan with the model's ground state and spin waves (4 spins and 236 couplings per cell, supercells of some thousands of spins): 36 s on 16 vCPUs (Intel Xeon).", "Together these used 2.4 vCPU-hours."]}}